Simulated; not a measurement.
{"formula": "In3Ga", "space_group": "Fm-3m", "property": "Bader charges", "method": {"name": "r²SCAN, with Bader's analysis of the density", "program": "our DFT code", "known_error": "In our tests on over 100 crystals, our DFT code's and VASP's mean charges of an element differed by 0.01 e in the median, and by about 0.3 e at most, in perchlorates, where our DFT code's match a calculation with all the electrons."}, "notes": ["A Bader charge is not an oxidation state: in a salt it's usually smaller, and in an alloy it also counts how the atoms share the space.", "Our own script averages the atoms' charges, and gives any maximum of the density on a bond between two like atoms of a non-metal or metalloid to those atoms.", "Electrons between the atoms, as in an electride, count as an atom's unless the density has a maximum there."], "structure": {"cell": {"a": 7.326}, "sites": [["In", "4a", 0, 0, 0], ["In", "8c", 0.25, 0.25, 0.25], ["Ga", "4b", 0.5, 0.5, 0.5]], "relaxed_in": "r²SCAN", "starting_structure": "a calculated one from the Alexandria database"}, "values": {"mean_charges_e": {"In": 0.04, "Ga": -0.12}, "mean_basin_volumes_Å3": {"In": 25.2, "Ga": 22.7}}, "ground_state": {"method": "r²SCAN", "program": "our DFT code", "energy_above_hull_meV_per_atom": 103, "magnetic_order": "none"}, "notes_on_the_results": {"notes": ["The remaining notes are on the crystal's structure and ground state.", "Another structure of this formula, one built by analogy with a form of TlIn₃, in space group P4/mmm, lies 28 meV per atom below the crystal."]}, "run_times": {"this_property": ["Our DFT code, r²SCAN single point with Bader charges (4 atoms, 13×13×13 k-mesh): 11 s on 4 vCPUs (Intel Xeon)."]}}